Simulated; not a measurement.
{"formula": "CdAsP", "space_group": "I2_12_12_1", "property": "point defect", "of": {"defect": "As vacancy"}, "method": {"name": "r²SCAN supercell at one k-point, searched from several starting structures in PBEsol, corrected for its size, and set against HSE06's band edges", "program": "VASP 6.6.1, with our DFT code for the band edges and the permittivity, and pydefect 0.10.1 for the correction"}, "notes": ["Charges from +3 to −1 were calculated, in a supercell of 48 atoms whose images lie 11.2 Å apart. There, at one mean-value k-point, away from Γ, VASP relaxed 14 defect structures with PBEsol, and then, with r²SCAN, the best at each charge that the defect held. A relaxation stops, often at its first step in the second functional, once it is predicted to gain under 4 meV more in the first or 8 meV in the second, and that gain is counted. One that runs out of steps may have up to 50 meV left. The size correction (after Kumagai and Oba) uses a static permittivity of 13.0 to 17.0 by axis."], "values": {"host_band_gap_eV": 1.15, "stable_charges": [1, 0], "transition_levels": [{"charges": "+1/0", "above_valence_band_eV": 1.13, "below_conduction_band_eV": 0.02, "kind": "shallow donor"}], "formation_energy_with_fermi_level_at_valence_band_top_eV": {"+1": 0.8, "0": 1.94, "-1": 3.34}, "formation_energy_with_fermi_level_in_mid_gap_eV": 1.37, "growth_for_these_energies": {"favours_the_defect": "most", "chemical_potentials_from_elements_at_0_K_eV": {"As": -0.11}, "in_equilibrium_with": ["the phases into which the crystal would decompose, in its place", "solid CdAs₂ from the Materials Project", "solid Cd₃As₂ from the Materials Project"]}, "opposite_growth": {"chemical_potentials_from_elements_at_0_K_eV": {"As": 0.0}, "in_equilibrium_with": ["the phases into which the crystal would decompose, in its place", "elemental As"], "adds_to_formation_energy_eV": 0.11}}, "structure": {"cell": {"a": 4.594, "b": 7.627, "c": 8.175}, "sites": [["Cd", "4a", 0.1351, 0, 0.25], ["As", "4b", 0.25, 0.5579, 0], ["P", "4c", 0, 0.25, 0.6711]], "relaxed_in": "r²SCAN", "starting_structure": "a calculated one from the Materials Project"}, "ground_state": {"method": "r²SCAN", "program": "our DFT code", "energy_above_hull_meV_per_atom": 30, "magnetic_order": "none"}, "notes_on_the_results": {"notes": ["Aligned by the mean electrostatic potential, HSE06's valence-band top lies 0.20 eV below r²SCAN's, and its conduction-band bottom 0.12 eV above r²SCAN's, whose gap is 0.83 eV with the supercell's settings. Unless it is said below, a deep level stays put while those edges move, so its depth changes by that edge's shift.", "The level (+1/0) is shallow: no deeper state of its electron was found by a search that began in PBEsol, and a hydrogen-like model with a calculated band mass of 0.27 free-electron masses binds it by roughly 0.015 eV. No negative state was found to be stable in the gap (though the crossing (+1/−1) lies only 0.12 eV inside the conduction band).", "At a charge of +1, its 2 nearest P (at first 2.33 Å away) move about 0.6 Å inwards, and its 2 nearest Cd (at first 2.74 Å away) move about 0.4 Å outwards, and two P have formed a bond of 2.26 Å.", "At a charge of −1 it or the atoms near it can rearrange, but the best such structure that was found misses being stable by 0.26 eV where it comes nearest: its 2 nearest P (at first 2.33 Å away) move about 0.25 Å inwards, and its 2 nearest Cd (at first 2.74 Å away) move about 0.2 Å outwards.", "These energies put the crystal 30 meV per atom above its competing phases of other formulas, which is within the functional's error, so it is taken as level with them, which narrows the chemical potentials' range or fixes them.", "The remaining notes are on the crystal's structure and ground state.", "At its size, the gap in r²SCAN is typically 20 to 40% too narrow, by our tests, and can be under half the real one."], "on_the_method": {"known_error": "This sort of defect wasn't checked systematically, but donors' levels deeper than 0.1 eV were 0.4 eV from measured ones on average, and anion vacancies' 0.6 eV; formation energies were 0.5 eV off for Schottky and Frenkel pairs, nearly all in halides, and a like calculation of neutral oxygen vacancies was 0.8 eV off."}}, "run_times": {"this_property": ["Our DFT code, r²SCAN single point (6 atoms, 75 k-points): 4 s on 4 vCPUs (AMD EPYC 9R45).", "Our DFT code, HSE06 single point with band energies (6 atoms, 144 k-points, bands at 2 k-points): 67 s on 16 vCPUs (Intel Xeon).", "Our DFT code, r²SCAN single point with band energies (6 atoms, 144 k-points, bands at 4 k-points): 5 s on 4 vCPUs (AMD EPYC).", "Our DFT code, r²SCAN DFPT Γ-point phonons, permittivity and Born charges with their ground state (6 atoms, 160 k-points, 640-point k-mesh for the density and further k-points of its own for the field's response): 50 s on 16 vCPUs (AMD EPYC).", "pydefect, finite-size charge corrections, 13 runs: 2 to 3 s each on 4 vCPUs (AMD EPYC), summing to 29 s.", "Its runs, timed or not, include those on the perfect crystal, and any on an element, but not those behind its hull of competing phases."]}}